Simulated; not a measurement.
{"formula": "Ba2CeReO6", "space_group": "C2/m", "property": "altermagnetism and spin splitting", "method": {"name": "r²SCAN+U (U = 1 eV on Ce)", "program": "dft", "known_error": "Its classing of a given order agreed with a second analysis for all 137 antiferromagnets in our tests, so it is as sure as the calculated order and structure."}, "notes": ["These values belong to the calculated collinear order, which may well not be the real one, and another order would have others.", "The values leave out spin–orbit coupling.", "The remaining notes are on the crystal's structure and ground state.", "The ground state's two gaps alone don't show whether spin–orbit coupling has inverted the bands.", "The magnetic orders were compared without spin–orbit coupling, which is strong on Re, and can change which is lowest.", "r²SCAN+U can choose the wrong magnetic order, or give one to a crystal that really has none."], "caution": "The crystal's structure or ground state is in some doubt; see the notes after the results.", "values": {"is_altermagnet": false, "largest_spin_moment_within_a_sphere_μB": 1.24}, "structure": {"cell": {"a": 10.404, "b": 5.998, "c": 6.019, "beta": 125.4}, "sites": [["Ba", "4i", 0.2495, 0, 0.7501], ["Ce", "2a", 0, 0, 0], ["Re", "2d", 0, 0.5, 0.5], ["O", "4i", 0.2646, 0, 0.2952], ["O", "8j", 0.0156, 0.2641, 0.7508]], "relaxed_in": "r²SCAN+U (U = 1 eV on Ce)", "starting_structure": "a calculated one, made by putting other elements into a structure from the Materials Project or the Crystallography Open Database and relaxing it with the learned potential PET-OMat"}, "ground_state": {"method": "r²SCAN+U", "program": "dft", "energy_above_hull_meV_per_atom": 10, "magnetic_order": "antiferromagnetic"}, "notes_on_the_results": {"notes": ["In the calculated order, spins are opposed in 2/3 of the Re–Re pairs at 6.00 Å and in none at 8.48 Å. The real crystal's pattern can be another.", "It isn't an altermagnet, since a translation takes one spin's atoms to the other's, which makes the two spins' bands the same at every k-point. None of the orders that were searched is one.", "The remaining notes are on the crystal's structure and ground state.", "The crystal has moments on Re, which has no U, and in our tests on such compounds the gap in r²SCAN+U was typically a third of HSE06's."]}}